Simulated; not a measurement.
{"formula": "NH4CaBr3", "space_group": "P2_1", "property": "electric field gradients and quadrupole couplings", "method": {"name": "r²SCAN+rVV10", "program": "dft", "known_error": "In our tests on 74 crystals, 83 quadrupole couplings of various elements lay typically 10% from the measured ones, and within 25% four times in five, though small ones can be far off."}, "notes": ["The gradients are for atoms at rest. Vzz is the tensor's principal value of largest size. A coupling is the size of eQVzz/h, for the isotope's tabulated quadrupole moment Q (Stone, IAEA, INDC(NDS)-0833, 2021). A site's number counts its element's sites in the structure's order.", "Our tests had no ²H, and no ¹⁴N in a molecule. Where water or a CH₃, NH₃ or NH₄ group turns, a measured coupling is an average, and can be far smaller.", "The remaining notes are on the crystal's structure and ground state.", "The gap in r²SCAN+rVV10 is typically 20 to 30% too narrow, by our tests."], "caution": "Some of these results are doubtful; see the notes after them.", "structure": {"cell": {"a": 4.244, "b": 10.803, "c": 7.364, "beta": 106.41}, "sites": [["Ca", "2a", 0.0059, 0, 0.4958], ["N", "2a", 0.2457, 0.7571, 0.0035], ["H", "2a", 0.0367, 0.7851, 0.903], ["H", "2a", 0.1833, 0.7175, 0.1156], ["H", "2a", 0.374, 0.6951, 0.9456], ["H", "2a", 0.386, 0.8337, 0.0527], ["Br", "2a", 0.0731, 0.2489, 0.6291], ["Br", "2a", 0.3635, 0.4488, 0.2365], ["Br", "2a", 0.373, 0.0521, 0.224]], "relaxed_in": "r²SCAN+rVV10", "starting_structure": "a calculated one from the Alexandria database"}, "values": {"sites": {"Ca": {"Vzz_1e21_V_per_m2": 0.69, "asymmetry": 0.54, "isotope": "43Ca", "quadrupole_coupling_size_MHz": 0.679, "highest_NQR_line_MHz": 0.141}, "N": {"Vzz_1e21_V_per_m2": -0.22, "asymmetry": 0.36, "isotope": "14N", "quadrupole_coupling_size_MHz": 0.108, "highest_NQR_line_MHz": 0.091}, "H1": {"Vzz_1e21_V_per_m2": 3.02, "asymmetry": 0.01, "isotope": "2H", "quadrupole_coupling_size_MHz": 0.209, "highest_NQR_line_MHz": 0.158}, "H2": {"Vzz_1e21_V_per_m2": 2.98, "asymmetry": 0.01, "isotope": "2H", "quadrupole_coupling_size_MHz": 0.206, "highest_NQR_line_MHz": 0.155}, "H3": {"Vzz_1e21_V_per_m2": 2.99, "asymmetry": 0.01, "isotope": "2H", "quadrupole_coupling_size_MHz": 0.207, "highest_NQR_line_MHz": 0.156}, "H4": {"Vzz_1e21_V_per_m2": 3.14, "asymmetry": 0.01, "isotope": "2H", "quadrupole_coupling_size_MHz": 0.217, "highest_NQR_line_MHz": 0.163}, "Br1": {"Vzz_1e21_V_per_m2": 7.98, "asymmetry": 0.97, "isotope": "79Br", "quadrupole_coupling_size_MHz": 59.6, "highest_NQR_line_MHz": 34.1}, "Br2": {"Vzz_1e21_V_per_m2": -7.29, "asymmetry": 0.32, "Vzz_axis": "at 69° to the line to its nearest atom, an H", "isotope": "79Br", "quadrupole_coupling_size_MHz": 54.4, "highest_NQR_line_MHz": 27.7}, "Br3": {"Vzz_1e21_V_per_m2": -6.43, "asymmetry": 0.6, "Vzz_axis": "towards a neighbouring H", "isotope": "79Br", "quadrupole_coupling_size_MHz": 48.0, "highest_NQR_line_MHz": 25.4}}}, "ground_state": {"method": "r²SCAN+rVV10", "program": "dft", "energy_above_hull_meV_per_atom": 0, "magnetic_order": "none"}, "notes_on_the_results": {"notes": ["By Löwdin's projections, Br1's p orbital along the axis of Vzz holds 1.81 electrons, and the two across it 1.89 each on average; Br2's p orbital along the axis of Vzz holds 1.91 electrons, and the two across it 1.84 each on average; Br3's p orbital along the axis of Vzz holds 1.90 electrons, and the two across it 1.84 each on average. These counts move charge from anions to cations, so they compare only between sites with like neighbours, and to about 0.03 electron. In our tests an imbalance of under 0.2 electron followed the gradient poorly.", "Where the asymmetry is near 1, Vzz's sign and axis say little."]}, "run_times": {"this_property": ["r²SCAN+rVV10 single point with electric field gradients (18 atoms, 128 k-points): 14 s on 16 vCPUs (Intel Xeon).", "r²SCAN+rVV10 single point (18 atoms, 128 k-points): 20 s on 16 vCPUs (Intel Xeon).", "Together these used 9.1 vCPU-minutes."]}}